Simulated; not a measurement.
{"material": "Pm-3m LaCd(100) on I4/mmm HfH₂(101)", "family": "joints between two conductors", "design": {"substrate": "HfH2", "film": "LaCd", "fit": 1}, "method": "One abrupt interface between two stoichiometric slabs in vacuum, at 0 K, with the film strained to the substrate. Indices are on the axes of each space group's standard setting. Each crystal was relaxed beforehand in r²SCAN+rVV10 in VASP. The learned potential PET-MAD ranked its faces and endings, and with D3 chose the arrangement, and but for magnetic metals and some other magnets set the film's thinning and inner displacements and each slab's far face, which DFT holds as they are. r²SCAN+rVV10 in our DFT code (PAW, 480 eV, dipole correction) relaxed up to 6 Å on each side of the interface, and the same atoms of each slab alone, for up to three pairs of endings. The values are those of the pair with the highest work of separation less the cost of its two cuts, which is the potential's less what the bare slabs gain in DFT.", "check_against_measurements": {"summary": "The works were compared with published values for 30 pairs. The 6 pairs of solid elements, whose values rest on estimated surface energies, were 0.27 J/m² off (root mean square), but the 24 of a metal on a carbide, nitride or boride, mostly measured as liquid drops and then raised by 28% (the median by which the solid metals' calculated surface energies exceed their liquids' measured surface tensions), were 1.3 J/m² too high on average, and their differences hardly beat predicting none (1.15 against 1.26 J/m²). The work functions of 41 faces, nearly all of elements, were 0.31 eV off, and 0.11 eV too low on average. Works between other compounds, and the distance, are unchecked. About a fifth of the library was added after this comparison: most of its magnets, ordered alloys and semimetals, every crystal of over 24 atoms, and those with Pr, Nd or a noble gas.", "properties": {"work of separation": {"bar": "missed, with an error in a change of 1.18 J/m², against a bar of 0.45 and 1.44 for predicting no change", "least_change_taken_as_resolved": "1.45 J/m²"}, "contact potential": {"bar": "missed, with an error in a change of 0.41 eV, against a bar of 0.30 and 0.82 for predicting no change", "least_change_taken_as_resolved": "0.45 eV"}}}, "warnings": ["Nothing tests how far the two crystals would react in time, or whether this interface could be grown. Other faces, endings or oxygen contents can give very different values."], "substrate": {"formula": "HfH2", "space_group": "I4/mmm", "lattice_lengths_A": [3.45, 3.45, 4.309], "face": "(101)", "cells_in_the_ending": 1, "outer_planes_before_relaxing": "H, Hf at 0.7 Å, H at 1.3 Å, H at 2.7 Å", "on_the_relaxed_bare_face": "each element's outermost atom lies at a depth of 0.0 Å for H and 0.9 Å for Hf", "bare_work_function_eV": 3.8}, "film": {"formula": "LaCd", "space_group": "Pm-3m", "lattice_lengths_A": [3.905, 3.905, 3.905], "face": "(100)", "cells_in_the_ending": 1, "outer_planes_before_relaxing": "La, Cd at 2.0 Å", "on_the_relaxed_bare_face": "each element's outermost atom lies at a depth of 0.0 Å for La and 1.7 Å for Cd", "note": "The lattice lengths are the unstrained crystal's, and the bare levels the strained film's.", "bare_work_function_eV": 2.76}, "fit": "3 cells of LaCd(100) on 5 of HfH₂(101), with [011] along [10-1], in 47.6 Å² and 78 atoms; the film is strained by +4.1% and −0.1% in the plane and −3.6% along its normal", "values": {"work_of_separation_J_per_m2": 1.76, "shortest_distance_across_A": 2.44, "contact_potential_eV": -1.04}, "standard_errors": {}, "definitions": {"work_of_separation_J_per_m2": "The energy to part the interface into two relaxed slabs, with the film still strained.", "shortest_distance_across_A": "The shortest distance between an atom of the substrate and one of the film.", "contact_potential_eV": "The film's work function less the substrate's, on the bare faces that join."}, "search": ["the learned potential PET-MAD, with D3's dispersion, relaxed 32 placings of 2 pairs of endings, and has a work of separation of 1.71 J/m² for this one", "HfH₂ ends, before relaxing and in one cell of its face, in H, Hf at 0.7 Å, H at 1.3 Å, H at 2.7 Å", "LaCd ends, before relaxing and in one cell of its face, in La, Cd at 2.0 Å"], "other_endings": ["in the same DFT with LaCd ending in Cd, La at 2.0 Å, which ranks 0.12 J/m² behind: contact potential +0.19 eV and work of separation 1.64 J/m², with a bare work function of 3.99 eV for LaCd and Cd–H nearest across (its joined cell's furthest atom, of Cd, moved 0.56 Å)"], "bonding": "shortest distance across 2.44 Å (La–H, the film's atom first); contacts within 1.17 times their covalent radii and 0.7 Å of both atoms' shortest: La–H 10.5 per nm² at 2.44–2.67 Å, La–Hf 4.2 per nm² at 3.11 Å", "structure": {"cell_A": [[-4.681, 2.926, 0.0], [-6.912, -5.851, 0.0], [0.0, 0.0, 34.56]], "symbols": "H Hf H H Hf H H Hf H H Hf H H Hf H H Hf H H Hf H H Hf H H Hf H H Hf H H Hf H H Hf H H Hf H H Hf H H Hf H H Hf H H Hf H H Hf H H Hf H H Hf H Cd La Cd La Cd La Cd La Cd La Cd La Cd La Cd La Cd La", "substrate_atoms": 60, "positions_from_the_learned_potential_A": [[-7.35, -1.51, 6.67], [-4.27, -3.44, 7.49], [-5.91, -2.41, 8.17], [-4.5, -3.3, 9.5], [-6.13, -2.28, 10.24], [-7.75, -1.26, 10.91], [-6.32, -2.15, 12.26], [-7.95, -1.13, 12.94], [-4.89, -3.05, 13.69], [-8.17, -1.0, 14.98], [-8.32, -2.93, 15.69], [-6.76, -1.88, 16.55], [-4.09, -1.51, 6.67], [-5.69, -0.52, 7.49], [-7.34, 0.51, 8.17], [-5.92, -0.37, 9.5], [-2.87, -2.28, 10.24], [-4.5, -1.26, 10.91], [-3.05, -2.16, 12.25], [-4.68, -1.16, 12.94], [-6.3, -0.14, 13.64], [-4.84, -1.03, 14.99], [-5.14, -2.89, 15.81], [-3.42, -1.94, 16.57], [-5.52, 1.42, 6.67], [-2.44, -0.52, 7.49], [-4.08, 0.51, 8.17], [-2.67, -0.37, 9.5], [-4.3, 0.65, 10.24], [-5.92, 1.66, 10.91], [-4.47, 0.75, 12.24], [-1.41, -1.16, 12.9], [-3.02, -0.15, 13.62], [-1.54, -1.05, 14.95], [-6.5, -0.01, 15.69], [-4.75, 0.93, 16.44], [-9.18, -4.44, 6.67], [-3.87, 2.41, 7.49], [-0.83, 0.51, 8.17], [-4.1, 2.56, 9.5], [-1.04, 0.65, 10.24], [-2.67, 1.66, 10.91], [-8.11, -5.09, 12.24], [-9.74, -4.08, 12.9], [-11.35, -3.07, 13.62], [-2.97, 1.85, 14.94], [-3.16, -0.05, 15.65], [-1.49, 0.93, 16.44], [-5.92, -4.44, 6.67], [-7.52, -3.44, 7.49], [-9.17, -2.41, 8.17], [-7.75, -3.3, 9.5], [-9.38, -2.28, 10.24], [-6.32, -4.19, 10.91], [-9.56, -2.16, 12.25], [-6.5, -4.06, 12.94], [-8.12, -3.06, 13.63], [-6.67, -3.97, 14.99], [-4.59, 2.86, 15.65], [-9.91, -1.93, 16.57], [-1.93, -1.52, 27.89], [-4.27, -0.06, 26.14], [-1.93, -1.51, 24.24], [-4.28, -0.04, 22.38], [-1.96, -1.48, 20.51], [-4.37, -0.05, 18.63], [-5.79, -2.5, 27.89], [-8.14, -1.04, 26.14], [-5.79, -2.49, 24.24], [-8.1, -1.04, 22.37], [-5.7, -2.55, 20.49], [-8.0, -1.11, 18.58], [-9.66, -3.47, 27.89], [-7.32, -4.94, 26.14], [-9.65, -3.46, 24.24], [-7.33, -4.92, 22.39], [-9.69, -3.44, 20.5], [-7.37, -4.84, 18.62]], "relaxed_positions_A": [[-7.35, -1.51, 6.67], [-4.27, -3.44, 7.49], [-5.91, -2.41, 8.17], [-4.5, -3.3, 9.5], [-6.13, -2.28, 10.24], [-7.75, -1.26, 10.91], [-6.41, -2.09, 12.27], [-8.06, -1.06, 12.95], [-5.01, -2.96, 13.72], [-8.25, -0.94, 14.99], [-8.45, -2.87, 15.71], [-6.83, -1.82, 16.45], [-4.09, -1.51, 6.67], [-5.69, -0.52, 7.49], [-7.34, 0.51, 8.17], [-5.92, -0.37, 9.5], [-2.87, -2.28, 10.24], [-4.5, -1.26, 10.91], [-3.14, -2.1, 12.26], [-4.8, -1.09, 12.93], [-6.43, -0.07, 13.67], [-5.0, -0.96, 14.97], [-5.2, -2.84, 15.8], [-3.52, -1.77, 16.48], [-5.52, 1.42, 6.67], [-2.44, -0.52, 7.49], [-4.08, 0.51, 8.17], [-2.67, -0.37, 9.5], [-4.3, 0.65, 10.24], [-5.92, 1.66, 10.91], [-4.54, 0.81, 12.25], [-1.51, -1.1, 12.92], [-3.14, -0.08, 13.56], [-1.75, -0.96, 14.95], [-6.61, 0.1, 15.71], [-4.89, 1.08, 16.43], [-9.18, -4.44, 6.67], [-3.87, 2.41, 7.49], [-0.83, 0.51, 8.17], [-4.1, 2.56, 9.5], [-1.04, 0.65, 10.24], [-2.67, 1.66, 10.91], [-8.2, -5.04, 12.25], [-9.83, -4.0, 12.92], [-11.47, -2.98, 13.57], [-3.14, 2.01, 14.96], [-3.36, 0.12, 15.52], [-1.68, 1.01, 16.43], [-5.92, -4.44, 6.67], [-7.52, -3.44, 7.49], [-9.17, -2.41, 8.17], [-7.75, -3.3, 9.5], [-9.38, -2.28, 10.24], [-6.32, -4.19, 10.91], [-9.65, -2.1, 12.26], [-6.61, -3.98, 12.93], [-8.23, -2.95, 13.67], [-6.8, -3.85, 14.97], [-4.82, 2.99, 15.53], [-10.09, -1.89, 16.49], [-1.58, -1.74, 27.83], [-3.92, -0.28, 26.08], [-1.57, -1.73, 24.18], [-3.94, -0.29, 22.28], [-1.54, -1.64, 20.43], [-4.03, -0.35, 18.52], [-5.44, -2.72, 27.83], [-7.78, -1.25, 26.08], [-5.44, -2.7, 24.18], [-7.77, -1.26, 22.26], [-5.4, -2.7, 20.47], [-7.76, -1.28, 18.64], [-9.31, -3.69, 27.83], [-6.97, -5.15, 26.08], [-9.3, -3.68, 24.18], [-6.96, -5.1, 22.26], [-9.41, -3.75, 20.43], [-6.96, -4.98, 18.53]], "largest_force_eV_per_A": 0.048}, "run_times": ["structure search with the learned potential PET-MAD and D3 (78 atoms): 122 s on 16 vCPUs (AMD EPYC).", "r²SCAN+rVV10 relaxation of a slab in our DFT code, 2 runs (60 to 78 atoms): 29 to 397 s each on 16 vCPUs (AMD EPYC, Intel Xeon).", "r²SCAN+rVV10 single point of a slab in our DFT code, 2 runs (60 to 78 atoms): 72 to 146 s each on 16 vCPUs (Intel Xeon).", "r²SCAN+rVV10 relaxation of a slab in our DFT code, 3 runs (18 to 78 atoms): 96 to 627 s each on 16 vCPUs (Intel Xeon).", "r²SCAN+rVV10 single point of a slab in our DFT code, 3 runs (18 to 78 atoms): 73 to 725 s each on 16 vCPUs (Intel Xeon)."]}